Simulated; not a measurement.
{"formula": "CaMn3O6", "space_group": "P2_1/c", "property": "a calculation that gave no result", "of": {"calculation": "magnetocrystalline anisotropy", "settings": {"functional": "r2SCAN", "self-consistent": false}}, "method": {"name": "magnetocrystalline anisotropy, for the crystal as relaxed in r²SCAN+U (U = 1.7 eV on Mn)", "program": "dft"}, "notes": ["The remaining notes are on the crystal's structure and ground state.", "In our tests on oxides, the gap in r²SCAN with a U missed measured ones by 0.5 eV on average, and was about as often too wide as too narrow.", "r²SCAN+U can choose the wrong magnetic order, or give one to a crystal that really has none."], "structure": {"cell": {"a": 8.514, "b": 11.345, "c": 10.715, "beta": 122.59}, "sites": [["Ca", "4e", 0.0531, 0.1665, 0.2457], ["Ca", "4e", 0.4433, 0.1654, 0.2439], ["Mn", "4e", 0.0306, 0.0941, 0.9197], ["Mn", "4e", 0.0416, 0.6164, 0.9413], ["Mn", "4e", 0.294, 0.1057, 0.568], ["Mn", "4e", 0.3082, 0.5954, 0.5846], ["Mn", "4e", 0.3685, 0.6175, 0.9263], ["Mn", "4e", 0.3602, 0.0966, 0.9089], ["O", "4e", 0.0381, 0.0807, 0.4274], ["O", "4e", 0.1024, 0.645, 0.7873], ["O", "4e", 0.0994, 0.692, 0.5266], ["O", "4e", 0.1609, 0.0251, 0.1171], ["O", "4e", 0.1733, 0.5216, 0.3907], ["O", "4e", 0.2101, 0.1686, 0.6912], ["O", "4e", 0.2276, 0.196, 0.9682], ["O", "4e", 0.2992, 0.5827, 0.0645], ["O", "4e", 0.3701, 0.0913, 0.4249], ["O", "4e", 0.4316, 0.7012, 0.538], ["O", "4e", 0.4461, 0.649, 0.7903], ["O", "4e", 0.4991, 0.5101, 0.3695]], "relaxed_in": "r²SCAN+U (U = 1.7 eV on Mn)", "starting_structure": "a measured one from the Crystallography Open Database"}, "ground_state": {"method": "r²SCAN+U", "program": "dft", "energy_above_hull_meV_per_atom": 5, "magnetic_order": "antiferromagnetic"}, "notes_on_the_results": {"notes": ["The anisotropy is not settled, since the spins' response to spin–orbit coupling comes out unstable. An unstable response may be the method's fault, or the calculated collinear order may be no minimum."]}, "run_times": {"this_calculation": ["r²SCAN single point with force-theorem magnetic anisotropy, stopped by an error, 3 runs (160 atoms, 12 k-points, spin-polarised): 17 to 32 min each on 32 vCPUs (AMD EPYC), summing to 66 min."]}}